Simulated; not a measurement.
{"formula": "Ta4AlGeC2", "space_group": "P-6m2", "property": "electric field gradients and quadrupole couplings", "method": {"name": "r²SCAN", "program": "dft", "known_error": "In our tests on 74 crystals, 83 quadrupole couplings of various elements lay typically 10% from the measured ones, and within 25% four times in five, though small ones can be far off."}, "notes": ["The gradients are for atoms at rest. Vzz is the tensor's principal value of largest size. A coupling is the size of eQVzz/h, for the isotope's tabulated quadrupole moment Q (Stone, IAEA, INDC(NDS)-0833, 2021). A site's number counts its element's sites in the structure's order.", "Spin–orbit coupling is left out, which can move the gradients at and beside Ta. In our tests it moved some heavy elements' by next to nothing, and Bi's in Bi₂Se₃ by over half."], "caution": "Some of these results are doubtful; see the notes after them.", "structure": {"cell": {"a": 3.157, "c": 13.175}, "sites": [["Ta", "2g", 0, 0, 0.3494], ["Ta", "2h", "1/3", "2/3", 0.166], ["Al", "1a", 0, 0, 0], ["Ge", "1d", "1/3", "2/3", 0.5], ["C", "2i", "2/3", "1/3", 0.2574]], "relaxed_in": "r²SCAN", "starting_structure": "a calculated one from the Open Quantum Materials Database"}, "values": {"sites": {"Ta1": {"Vzz_1e21_V_per_m2": 3.63, "asymmetry": 0.0, "isotope": "181Ta", "quadrupole_coupling_size_MHz": 279, "highest_NQR_line_MHz": 59.7}, "Ta2": {"Vzz_1e21_V_per_m2": 8.57, "asymmetry": 0.0, "isotope": "181Ta", "quadrupole_coupling_size_MHz": 657, "highest_NQR_line_MHz": 141}, "Al": {"Vzz_1e21_V_per_m2": -4.09, "asymmetry": 0.0, "Vzz_axis": "along c", "isotope": "27Al", "quadrupole_coupling_size_MHz": 14.5, "highest_NQR_line_MHz": 4.35}, "Ge": {"Vzz_1e21_V_per_m2": -12.5, "asymmetry": 0.0, "isotope": "73Ge", "quadrupole_coupling_size_MHz": 59.5, "highest_NQR_line_MHz": 9.91}, "C": {"Vzz_1e21_V_per_m2": 0.01}}}, "ground_state": {"method": "r²SCAN", "program": "dft", "energy_above_hull_meV_per_atom": 37, "magnetic_order": "none"}, "notes_on_the_results": {"notes": ["By Löwdin's projections, Al's p orbital along the axis of Vzz holds 0.98 electrons, and the two across it 0.68 each on average. These counts move charge from anions to cations, so they compare only between sites with like neighbours, and to about 0.03 electron. In our tests such counts followed large changes of a gradient, but not always those of about 10%.", "At Ta1, Ta2, Ge and C, a coarser mesh of k-points may change the gradient by up to a quarter, or by 0.04 × 10²¹ V/m² where it is small.", "At C the asymmetry comes out as 0.00. Only Vzz is given as a value, and it shows only that the gradient is near zero, since in a metal so small a one may be mostly the k-mesh's noise."]}, "run_times": {"this_property": ["r²SCAN single point with electric field gradients (8 atoms, 4,732 k-points): 12 s on 16 vCPUs (AMD EPYC).", "r²SCAN single point with electric field gradients (8 atoms, 2,000 k-points): 25 s on 4 vCPUs (AMD EPYC).", "r²SCAN single point (8 atoms, 1,024 k-points): 25 s on 4 vCPUs (AMD EPYC).", "Together these used 6.5 vCPU-minutes."]}}